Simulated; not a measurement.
{"formula": "In2Se2S", "space_group": "C2/m", "property": "electronic permittivity and Born charges", "method": {"name": "HSE06 perturbation theory, with the ions held, on the structure from r²SCAN+rVV10", "program": "dft", "known_error": "In our tests of HSE06 on 19 crystals without moments, the electronic permittivity was typically 2% from the measured one, and at worst 35% too low."}, "notes": ["Those differ slightly, which adds to the error of any difference between the runs, and can by itself fail a check.", "The indices and the reflectance, at normal incidence, hold well below the gap and above the vibrations, and the polarisability is by Clausius and Mossotti's relation. A single permittivity is a mean over directions, and the single index and the reflectance follow from the mean electronic permittivity. The principal indices are listed lowest first, and the birefringence is their spread.", "Tensors have x along a and y in the plane of a and b, and a Born tensor is that of the atom at its site's listed position, with a row for each direction of the field. An element's sites are numbered in the structure's order.", "The structure's stability wasn't tested in HSE06.", "The remaining notes are on the crystal's structure and ground state.", "The gap in r²SCAN+rVV10 is typically 20 to 30% too narrow, by our tests."], "caution": "Some of these results are doubtful; see the notes after them.", "structure": {"cell": {"a": 20.118, "b": 3.967, "c": 6.797, "beta": 88.14}, "sites": [["In", "4i", 0.1189, 0, 0.4444], ["In", "4i", 0.3357, 0, -0.0011], ["Se", "4i", 0.1009, 0, 0.8141], ["Se", "4i", 0.4396, 0, 0.7226], ["S", "4i", 0.2209, 0, 0.2099]], "relaxed_in": "r²SCAN+rVV10", "starting_structure": "a calculated one from the Alexandria database"}, "values": {"electronic_permittivity": 6.6, "refractive_index": 2.57, "principal_refractive_indices": [2.379, 2.626, 2.689], "birefringence": 0.31, "reflectance_below_the_gap": 0.193, "electronic_polarisability_Å3_per_formula_unit": 21.1, "electronic_permittivity_tensor": [[5.72, 0, -0.3], [0, 6.9, 0], [-0.3, 0, 7.17]], "born_charges_e": [{"site": "In1", "mean": 2.81, "tensor": [[1.85, 0, -0.27], [0, 2.88, 0], [-0.49, 0, 3.69]]}, {"site": "In2", "mean": 3.51, "tensor": [[3.06, 0, -0.44], [0, 4.1, 0], [0.04, 0, 3.36]]}, {"site": "Se1", "mean": -1.98, "tensor": [[-1.06, 0, -0.44], [0, -2.27, 0], [-0.48, 0, -2.62]]}, {"site": "Se2", "mean": -1.94, "tensor": [[-1.08, 0, 0.15], [0, -2.58, 0], [0.4, 0, -2.14]]}, {"site": "S", "mean": -2.4, "tensor": [[-2.77, 0, 0.99], [0, -2.13, 0], [0.52, 0, -2.29]]}]}, "ground_state": {"method": "r²SCAN+rVV10", "program": "dft", "energy_above_hull_meV_per_atom": 45, "magnetic_order": "none"}, "notes_on_the_results": {"notes": ["The field's k-mesh was a little too coarse. So HSE06's response is corrected by two thirds of the change that r²SCAN shows from that mesh to a converged one, since HSE06's electronic permittivity changed by about that share in our tests. Uncorrected, the mean electronic permittivity is 6.40.", "Light that passes straight through the layers has indices of 2.626 and 2.669, which differ by 0.043.", "The remaining notes are on the crystal's structure and ground state.", "The crystal's relaxation moved far from the starting structure."]}, "run_times": {"this_property": ["HSE06 single point (10 atoms, 25 k-points): 16 s on 16 vCPUs (AMD EPYC).", "HSE06 DFPT permittivity and Born charges with their ground state (10 atoms, 25 k-points): 15 min on 16 vCPUs (AMD EPYC).", "r²SCAN DFPT permittivity and Born charges with their ground state (10 atoms, 25 k-points): 59 s on 16 vCPUs (AMD EPYC).", "r²SCAN DFPT permittivity and Born charges with their ground state (10 atoms, 60 k-points, further k-points of its own for the field's response): 71 s on 16 vCPUs (AMD EPYC).", "Together these used 4.7 vCPU-hours."]}}